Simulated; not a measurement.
{"formula": "SrBeNpN3", "space_group": "P2_1/m", "property": "effective masses", "method": {"name": "r²SCAN without spin–orbit coupling or phonons, as the bare bands' conductivity masses, averaged over each edge's carriers at 300 K", "program": "The DFT code and BoltzTraP2 26.3.1"}, "notes": ["A carrier's mass is the harmonic mean over directions.", "The distance to the next band is the least at one k-point, among the states within 0.1 eV of the edge.", "The moments are held in their order, which a real crystal may have lost at 300 K. Another order, even of nearly the same energy, can halve or double a heavy mass.", "Values are capped at 50 mₑ. A heavier mass is only rough, and the interpolation's noise can make it far too light.", "In reality an actinide's 5f bands are much changed by spin–orbit coupling and by correlation, which are left out, so the figures for any edge that is made of them are only a rough guide.", "Coordinates of k are in the reciprocal axes of the conventional cell.", "The remaining notes are on the crystal's structure and ground state.", "A partly filled 5f shell has several states in r²SCAN, and a calculation can end in one that is up to 0.1 eV per atom above the lowest, with another gap and another ranking of the magnetic orders.", "The ground state's moments on neptunium are the spins alone, without the orbital moments that spin–orbit coupling brings. The real moments on neptunium, and their order, may be quite different, or they may vanish.", "r²SCAN puts the filled 5f levels of neptunium too high and the empty ones too low, so the real gap may be much wider than r²SCAN's.", "With spin–orbit coupling a gap in r²SCAN is usually too narrow, so it needn't be nearer the real one than the gap without.", "r²SCAN can choose the wrong magnetic order, or give one to a crystal that really has none."], "caution": "Some of these results are doubtful; see the notes after them.", "structure": {"cell": {"a": 7.098, "b": 3.444, "c": 7.343, "beta": 104.66}, "sites": [["Sr", "2e", 0.2278, 0.25, 0.1873], ["Be", "2e", 0.6016, 0.25, 0.0649], ["Np", "2e", 0.1696, 0.25, 0.6753], ["N", "2e", 0.469, 0.25, 0.8407], ["N", "2e", 0.8434, 0.25, 0.1242], ["N", "2e", 0.8682, 0.25, 0.5592]], "relaxed_in": "r²SCAN", "starting_structure": "a calculated one from the Alexandria database"}, "values": {"electron_mass_mₑ": 1.9, "electron_masses_by_direction_mₑ": {"at 9° from [101]": 1.2, "along b": 1.9, "at 11° from [10−1]": 4.2}, "electron_density_of_states_mass_mₑ": 2.0, "effective_density_of_conduction_states_at_300_K_per_cm3": 7.2e+19, "conduction_bottom_at": "Γ", "distance_to_the_next_conduction_band_of_its_spin_eV": 0.26, "hole_mass_mₑ": 44, "hole_masses_by_direction_mₑ": {"along b": 15, "along c": "over 50", "normal to the bc plane": "over 50"}, "hole_density_of_states_mass_mₑ": 32, "effective_density_of_valence_states_at_300_K_per_cm3": 4.6e+21, "valence_top_at": "Γ", "distance_to_the_next_valence_band_of_its_spin_eV": 0.34}, "ground_state": {"method": "r²SCAN", "program": "dft", "energy_above_hull_meV_per_atom": null, "magnetic_order": "antiferromagnetic", "kind_of_order_is_decided_in_this_method": false}, "notes_on_the_results": {"notes": ["Holes, whose edge lies at Γ: 14.8 mₑ along b, 870 along c and 3000 normal to the bc plane, with a harmonic mean of 43.5. Their density-of-states mass, with all bands and valleys, is 32.2 mₑ. At the edge's own wavevector, the next band of its spin lies 0.37 eV lower. Among the states within 0.1 eV of the edge, that vertical distance falls to about 0.34 eV.", "HSE06 puts the valence top near k = (0.33, 0.38, 0.25), so the holes' masses may differ from these.", "The gap of these bands, 0.93 eV, is well under HSE06's, 2.43, so their edges may be other states than the real ones, or have other shapes.", "The remaining notes are on the crystal's structure and ground state.", "Against the structure on which the magnetic orders were first compared, the lowest one's relaxation strains the crystal by up to 1.4% and shifts atoms by up to 0.10 Å.", "A run with spin–orbit coupling can settle in several states, so it was started both afresh and from the saved density of a run without the coupling. The start from the density gives the values with the coupling, since it ended 50 meV per Np atom below the fresh start, which had a gap of 0.28 eV. These starts can't rule out a still lower state. Each run that read the density was on the DFT code, and its time includes a repeat of the run that saved it."], "on_the_method": {"known_error": "We have no test on magnets or on bands as narrow as its holes', whose masses depend strongly on the functional, and whose real carriers often hop as small polarons."}}, "run_times": {"this_property": ["r²SCAN single point with band energies, 5 runs (12 atoms, 640 k-points, spin-polarised): from 3.9 min (bands at 134 k-points) to 5.3 min (bands at 320 k-points) on 16 vCPUs (Intel Xeon), summing to 22 min.", "BoltzTraP2, band interpolation and Boltzmann transport (12 atoms, 10 bands, 489 irreducible k-points): 9 s on 4 vCPUs (AMD EPYC).", "Together these used 5.9 vCPU-hours."]}}